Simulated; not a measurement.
{"formula": "Ba3Si2B6O16", "space_group": "P-1", "property": "phonon spectrum", "method": {"name": "harmonic phonons by finite displacements in r²SCAN", "program": "The DFT code for the forces and phonopy 4.13 for the interpolation, with our own scripts for the force constants and sums", "known_error": "In our tests of r²SCAN on insulators without moments, the highest optical frequency at Γ, without any longitudinal shift, was typically 1.3% from the measured one (91 crystals) and the entropy at 298 K 1.2% (62), with nine in ten within about 6 and 4%, but one soft polar mode was 30% too low."}, "notes": ["The force constants are from frozen waves at 8 distinct wavevectors, on a superlattice that is at least 10 Å across.", "The LO–TO splitting is from Born charges and ε∞ found by perturbation theory with r²SCAN.", "The optical frequencies at Γ are without the shift of the longitudinal modes.", "The sums over the modes are given whether or not the crystal survives to each temperature, and leave out anharmonicity and thermal expansion.", "An instability between the calculated wavevectors could be missed, as could a weak one to a uniform strain.", "The Debye temperature is that of a Debye spectrum with the same mean frequency, and can lie far from the usual one, which rests on the sound waves.", "The dispersion's lines are in the reciprocal axes of the conventional cell, and run from Γ up to the wave that doubles the primitive cell. A point with * is interpolated, which is least sure for the lowest branches, and can make a real mode imaginary. At ζ = 0 the longitudinal modes have their shift for that direction.", "Wavevectors q are in the reciprocal axes of the conventional cell.", "The remaining notes are on the crystal's structure and ground state.", "The gap in r²SCAN is typically 20 to 30% too narrow, by our tests."], "structure": {"cell": {"a": 5.032, "b": 7.572, "c": 8.547, "alpha": 77.17, "beta": 77.73, "gamma": 87.36}, "sites": [["Ba", "1a", 0, 0, 0], ["Ba", "2i", 0.1211, 0.5798, 0.7341], ["Si", "2i", 0.2589, 0.1738, 0.5595], ["B", "2i", 0.3167, 0.7597, 0.296], ["B", "2i", 0.469, 0.3047, 0.9755], ["B", "2i", 0.4787, 0.0916, 0.253], ["O", "2i", 0.0287, 0.7267, 0.3888], ["O", "2i", 0.2003, 0.3242, 0.9943], ["O", "2i", 0.2786, 0.972, 0.6724], ["O", "2i", 0.2847, 0.1783, 0.3665], ["O", "2i", 0.3551, 0.6391, 0.1784], ["O", "2i", 0.3655, 0.9451, 0.2048], ["O", "2i", 0.4041, 0.7715, 0.8954], ["O", "2i", 0.4987, 0.7057, 0.4147]], "relaxed_in": "r²SCAN", "starting_structure": "a measured one from the Crystallography Open Database"}, "values": {"has_imaginary_modes": false, "highest_frequency_cm-1": 1457, "optical_frequencies_at_gamma_cm-1": [80, 82, 83, 96, 100, 106, 112, 117, 121, 127, 137, 153, 164, 167, 179, 201, 212, 225, 245, 261, 266, 285, 297, 308, 331, 338, 354, 362, 383, 386, 417, 419, 439, 442, 462, 483, 497, 520, 523, 546, 573, 581, 598, 617, 620, 630, 661, 668, 697, 742, 777, 785, 816, 822, 857, 866, 870, 875, 898, 908, 917, 922, 928, 961, 976, 993, 998, 1033, 1045, 1050, 1075, 1086, 1089, 1128, 1232, 1249, 1384, 1385], "highest_longitudinal_frequency_at_gamma_cm-1": 1448, "frequencies_at_zone_boundary_cm-1": {"q = (0, 1/2, 0)": [43, 62, 71, 74, 82, 88, 96, 99, 110, 114, 116, 123, 125, 138, 146, 168, 171, 180, 209, 218, 230, 245, 258, 268, 283, 304, 309, 337, 339, 359, 363, 371, 378, 416, 419, 437, 443, 461, 485, 496, 520, 526, 550, 576, 583, 596, 617, 622, 628, 660, 671, 715, 731, 774, 806, 818, 824, 861, 866, 870, 874, 896, 911, 911, 929, 931, 962, 977, 996, 998, 1042, 1051, 1065, 1071, 1074, 1125, 1170, 1230, 1262, 1381, 1387], "q = (0, 0, 1/2)": [57, 58, 70, 74, 75, 90, 95, 104, 108, 116, 119, 121, 129, 134, 147, 156, 184, 201, 206, 224, 225, 246, 256, 270, 273, 298, 304, 326, 340, 348, 356, 377, 390, 421, 426, 435, 448, 455, 482, 491, 509, 538, 546, 583, 584, 603, 613, 631, 641, 663, 668, 694, 742, 772, 795, 821, 834, 848, 859, 869, 880, 894, 913, 925, 934, 952, 953, 976, 1000, 1013, 1042, 1052, 1060, 1093, 1098, 1121, 1147, 1233, 1274, 1384, 1385], "q = (1/2, 1/2, 1/2)": [61, 81, 83, 85, 90, 94, 100, 101, 109, 121, 124, 158, 158, 169, 183, 205, 205, 214, 223, 235, 238, 256, 272, 277, 288, 308, 327, 335, 341, 345, 353, 368, 379, 390, 412, 434, 435, 471, 493, 502, 506, 507, 532, 589, 591, 608, 611, 632, 643, 655, 671, 690, 726, 769, 782, 798, 806, 840, 850, 872, 895, 899, 903, 933, 948, 958, 972, 1000, 1002, 1040, 1044, 1046, 1057, 1072, 1085, 1093, 1122, 1229, 1242, 1410, 1429], "q = (1/2, 0, 1/2)": [63, 67, 82, 86, 91, 96, 105, 108, 111, 120, 122, 152, 155, 172, 185, 195, 201, 208, 210, 232, 249, 269, 272, 276, 290, 310, 327, 332, 335, 348, 359, 366, 378, 396, 414, 432, 434, 472, 496, 496, 502, 506, 534, 585, 589, 609, 617, 639, 645, 654, 667, 680, 739, 771, 776, 797, 802, 841, 858, 871, 896, 897, 908, 932, 936, 958, 974, 991, 1018, 1030, 1040, 1043, 1050, 1087, 1089, 1101, 1117, 1232, 1239, 1394, 1451], "q = (1/2, 0, 0)": [65, 74, 83, 89, 93, 95, 106, 106, 114, 116, 126, 132, 169, 169, 187, 195, 205, 207, 226, 236, 257, 260, 281, 295, 298, 304, 313, 317, 331, 351, 356, 366, 372, 394, 403, 432, 436, 467, 481, 497, 506, 529, 556, 578, 585, 589, 618, 642, 642, 657, 669, 686, 721, 763, 770, 816, 834, 840, 859, 870, 873, 906, 912, 931, 937, 952, 972, 1009, 1010, 1012, 1028, 1035, 1058, 1097, 1100, 1102, 1106, 1226, 1240, 1394, 1457], "q = (0, 1/2, 1/2)": [65, 66, 74, 77, 82, 86, 95, 100, 110, 111, 115, 128, 128, 135, 151, 161, 182, 207, 214, 220, 231, 247, 252, 270, 285, 290, 300, 325, 341, 346, 360, 372, 386, 414, 425, 433, 445, 457, 483, 492, 502, 539, 546, 578, 583, 598, 613, 628, 648, 660, 670, 705, 734, 768, 811, 823, 838, 852, 856, 871, 880, 895, 910, 929, 930, 952, 954, 972, 1005, 1008, 1041, 1046, 1069, 1077, 1084, 1129, 1134, 1218, 1275, 1382, 1387], "q = (1/2, 1/2, 0)": [73, 79, 82, 85, 93, 97, 99, 108, 110, 117, 122, 134, 166, 174, 185, 197, 206, 225, 228, 235, 249, 256, 277, 294, 300, 302, 313, 318, 334, 347, 355, 368, 374, 392, 403, 433, 436, 470, 481, 500, 505, 531, 551, 574, 582, 593, 618, 638, 640, 654, 671, 702, 718, 754, 772, 817, 826, 845, 861, 872, 872, 906, 908, 937, 942, 950, 971, 992, 1012, 1018, 1035, 1051, 1061, 1088, 1091, 1105, 1108, 1228, 1238, 1410, 1433]}, "dispersion_cm-1": {"(ζ, 0, 0)": {"ζ = 0": [0, 0, 0, 80, 82, 83, 97, 100, 109, 112, 121, 121, 130, 141, 162, 164, 179, 180, 201, 215, 225, 245, 262, 266, 285, 297, 308, 331, 338, 354, 364, 383, 388, 417, 419, 439, 444, 477, 483, 497, 520, 523, 549, 578, 581, 598, 617, 620, 630, 661, 669, 698, 742, 777, 785, 816, 832, 862, 870, 875, 884, 898, 910, 917, 927, 961, 976, 990, 998, 1021, 1036, 1045, 1052, 1076, 1086, 1089, 1128, 1232, 1249, 1384, 1447], "ζ = 1/4*": [49, 63, 80, 82, 90, 94, 98, 103, 111, 114, 127, 132, 148, 157, 184, 191, 196, 204, 211, 232, 241, 248, 254, 268, 287, 293, 318, 329, 329, 346, 363, 376, 382, 390, 413, 435, 453, 473, 482, 491, 516, 530, 550, 577, 584, 592, 618, 631, 636, 659, 669, 692, 733, 769, 779, 811, 825, 860, 871, 873, 877, 907, 910, 923, 929, 957, 974, 998, 1007, 1017, 1033, 1039, 1056, 1082, 1091, 1099, 1118, 1229, 1244, 1389, 1452], "ζ = 1/2": [65, 74, 83, 89, 93, 95, 106, 106, 114, 116, 126, 132, 169, 169, 187, 195, 205, 207, 226, 236, 257, 260, 281, 295, 298, 304, 313, 317, 331, 351, 356, 366, 372, 394, 403, 432, 436, 467, 481, 497, 506, 529, 556, 578, 585, 589, 618, 642, 642, 657, 669, 686, 721, 763, 770, 816, 834, 840, 859, 870, 873, 906, 912, 931, 937, 952, 972, 1009, 1010, 1012, 1028, 1035, 1058, 1097, 1100, 1102, 1106, 1226, 1240, 1394, 1457]}, "(0, ζ, 0)": {"ζ = 0": [0, 0, 0, 80, 82, 83, 98, 100, 107, 112, 121, 124, 130, 147, 160, 164, 168, 179, 201, 225, 229, 245, 266, 270, 285, 297, 308, 332, 338, 354, 362, 383, 387, 417, 419, 439, 443, 462, 483, 497, 523, 523, 549, 576, 581, 599, 617, 624, 630, 661, 668, 698, 742, 777, 805, 816, 823, 857, 867, 870, 875, 898, 911, 917, 923, 931, 961, 976, 996, 998, 1044, 1045, 1053, 1077, 1086, 1128, 1170, 1232, 1260, 1384, 1385], "ζ = 1/4*": [28, 38, 58, 76, 81, 87, 96, 98, 102, 113, 118, 124, 135, 143, 153, 166, 169, 179, 204, 222, 230, 245, 262, 268, 284, 301, 308, 335, 339, 355, 363, 378, 382, 416, 419, 438, 443, 461, 484, 496, 521, 525, 549, 576, 582, 597, 617, 624, 629, 660, 670, 704, 739, 775, 806, 817, 824, 859, 866, 870, 874, 897, 911, 913, 926, 931, 961, 976, 996, 999, 1042, 1049, 1055, 1076, 1081, 1126, 1170, 1231, 1261, 1382, 1386], "ζ = 1/2": [43, 62, 71, 74, 82, 88, 96, 99, 110, 114, 116, 123, 125, 138, 146, 168, 171, 180, 209, 218, 230, 245, 258, 268, 283, 304, 309, 337, 339, 359, 363, 371, 378, 416, 419, 437, 443, 461, 485, 496, 520, 526, 550, 576, 583, 596, 617, 622, 628, 660, 671, 715, 731, 774, 806, 818, 824, 861, 866, 870, 874, 896, 911, 911, 929, 931, 962, 977, 996, 998, 1042, 1051, 1065, 1071, 1074, 1125, 1170, 1230, 1262, 1381, 1387]}, "(0, 0, ζ)": {"ζ = 0": [0, 0, 0, 80, 82, 83, 97, 100, 111, 112, 117, 121, 132, 151, 155, 164, 174, 179, 201, 213, 225, 245, 266, 266, 286, 297, 308, 331, 338, 354, 363, 383, 388, 417, 424, 439, 443, 464, 483, 497, 521, 523, 547, 579, 581, 605, 617, 626, 630, 661, 668, 700, 742, 777, 785, 816, 823, 858, 866, 870, 875, 898, 909, 917, 925, 961, 976, 989, 998, 1002, 1045, 1045, 1059, 1084, 1086, 1128, 1156, 1232, 1274, 1384, 1385], "ζ = 1/4*": [29, 43, 62, 73, 79, 83, 91, 97, 107, 115, 119, 124, 133, 142, 151, 156, 185, 194, 212, 221, 225, 230, 261, 263, 276, 299, 314, 331, 339, 352, 362, 376, 387, 416, 427, 435, 449, 460, 480, 494, 511, 538, 545, 575, 589, 604, 613, 629, 636, 661, 669, 697, 742, 774, 790, 819, 828, 856, 858, 869, 882, 892, 912, 918, 935, 955, 965, 977, 1000, 1014, 1039, 1049, 1060, 1087, 1094, 1125, 1152, 1233, 1274, 1384, 1385], "ζ = 1/2": [57, 58, 70, 74, 75, 90, 95, 104, 108, 116, 119, 121, 129, 134, 147, 156, 184, 201, 206, 224, 225, 246, 256, 270, 273, 298, 304, 326, 340, 348, 356, 377, 390, 421, 426, 435, 448, 455, 482, 491, 509, 538, 546, 583, 584, 603, 613, 631, 641, 663, 668, 694, 742, 772, 795, 821, 834, 848, 859, 869, 880, 894, 913, 925, 934, 952, 953, 976, 1000, 1013, 1042, 1052, 1060, 1093, 1098, 1121, 1147, 1233, 1274, 1384, 1385]}}, "density_of_states": {"bin_width_cm-1": 100, "percent_of_modes": [8, 12, 11, 10, 8, 7, 7, 4, 8, 8, 8, 2, 2, 1, 1]}, "mean_frequency_cm-1": 567, "mean_frequency_by_element_cm-1": {"Ba": 102, "Si": 602, "B": 856, "O": 542}, "debye_temperature_of_the_mean_frequency_K": 1088, "widest_gap_cm-1": 103, "branch_groups": [{"branches": 43, "range_cm-1": [0, 556], "kinetic_energy_percent": {"O": 64, "Ba": 21}}, {"branches": 8, "range_cm-1": [571, 673], "kinetic_energy_percent": {"O": 80, "B": 13}}, {"branches": 2, "range_cm-1": [680, 743], "kinetic_energy_percent": {"B": 49, "O": 47}}, {"branches": 24, "range_cm-1": [752, 1170], "kinetic_energy_percent": {"O": 49, "B": 42}}, {"branches": 2, "range_cm-1": [1218, 1278], "kinetic_energy_percent": {"B": 63, "O": 36}}, {"branches": 2, "range_cm-1": [1381, 1457], "kinetic_energy_percent": {"B": 71, "O": 29}}], "zero_point_energy_meV_per_atom": 105.4, "vibrational_free_energy_meV_per_atom": {"50 K": 105, "100 K": 104, "200 K": 97, "298 K": 85, "600 K": 19, "1000 K": -118}, "vibrational_entropy_J_per_K_mol_atoms": {"50 K": 1.2, "100 K": 3.9, "200 K": 9.5, "298 K": 14.5, "600 K": 27.0, "1000 K": 38.3}, "isochoric_heat_capacity_J_per_K_mol_atoms": {"50 K": 2.5, "100 K": 5.7, "200 K": 10.7, "298 K": 14.5, "600 K": 20.7, "1000 K": 23.2}, "isochoric_specific_heat_at_298_K_J_per_g_K": 0.497, "mean_on_site_force_constant_N_per_m": {"Ba": 103, "Si": 764, "B": 534, "O": 374}, "rms_displacement_along_one_axis_at_298_K_Å": {"Ba": 0.085, "Si": 0.066, "B": 0.073, "O": 0.088}, "rms_displacement_along_one_axis_at_0_K_Å": {"Ba": 0.037, "Si": 0.04, "B": 0.051, "O": 0.056}, "rms_displacement_by_axis_at_298_K_Å": {"Ba": {"a": 0.085, "b": 0.085, "c": 0.081}, "Si": {"a": 0.06, "b": 0.074, "c": 0.063}, "B": {"a": 0.073, "b": 0.075, "c": 0.071}, "O": {"a": 0.085, "b": 0.092, "c": 0.088}}}, "ground_state": {"method": "r²SCAN", "program": "dft", "energy_above_hull_meV_per_atom": 0, "magnetic_order": "none"}, "notes_on_the_results": {"notes": ["The zone's boundary is listed only where a wave doubles the cell. The softest mode there has 47% of its kinetic energy on Ba and 36% on O. Ba moves furthest."]}, "run_times": {"this_property": ["r²SCAN single point, 379 runs: from 8 s (27 atoms, 48 k-points) to 32 s (54 atoms, 24 k-points) on 16 vCPUs (AMD EPYC), summing to 1.9 h.", "r²SCAN DFPT permittivity and Born charges with their ground state (27 atoms, 36 k-points, further k-points of its own for the field's response): 19 s on 16 vCPUs (AMD EPYC).", "phonopy, phonon spectrum and thermal properties from given force constants (27 atoms): 16 s on 4 vCPUs (AMD EPYC).", "phonopy, phonon density of states from given force constants (27 atoms): 6 s on 4 vCPUs (AMD EPYC).", "phonopy, phonon dispersion from given force constants (27 atoms): 2 s on 4 vCPUs (AMD EPYC).", "Together these used 31 vCPU-hours."]}}